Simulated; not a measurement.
{"formula": "Cs5H3Br2", "space_group": "C2/m", "property": "effective masses", "method": {"name": "r²SCAN+rVV10 without spin–orbit coupling or phonons, as the bare bands' conductivity masses, averaged over each edge's carriers at 300 K", "program": "The DFT code and BoltzTraP2 26.3.1", "known_error": "We have no test on bands as narrow as its holes', whose masses depend strongly on the functional, and whose real carriers often hop as small polarons, while in our tests the electrons' masses of 12 semiconductors were 8% off HSE06's."}, "notes": ["A carrier's mass is the harmonic mean over directions.", "The distance to the next band is the least at one k-point, among the states within 0.1 eV of the edge.", "Values are capped at 50 mₑ. A heavier mass is only rough, and the interpolation's noise can make it far too light.", "Coordinates of k are in the reciprocal axes of the conventional cell.", "The remaining notes are on the crystal's structure and ground state.", "The gap in r²SCAN+rVV10 is typically 20 to 30% too narrow, by our tests."], "caution": "Some of these results are doubtful; see the notes after them.", "structure": {"cell": {"a": 16.575, "b": 4.714, "c": 11.822, "beta": 125.26}, "sites": [["Cs", "2a", 0, 0, 0], ["Cs", "4i", 0.0827, 0, 0.4112], ["Cs", "4i", 0.304, 0, 0.1854], ["H", "2d", 0, 0.5, 0.5], ["H", "4i", 0.1153, 0, 0.8753], ["Br", "4i", 0.3289, 0, 0.7321]], "relaxed_in": "r²SCAN+rVV10", "starting_structure": "a calculated one from the Alexandria database"}, "values": {"electron_mass_mₑ": 1.0, "electron_masses_by_direction_mₑ": {"along b": 0.64, "at 13° from c": 0.86, "at 13° from the normal to the bc plane": 4.2}, "electron_density_of_states_mass_mₑ": 2.7, "effective_density_of_conduction_states_at_300_K_per_cm3": 1.1e+20, "conduction_bottom_at": "zone-boundary point k = (0.5, 0.5, 0)", "distance_to_the_next_conduction_band_eV": 0.09, "hole_mass_mₑ": 6.1, "hole_masses_by_direction_mₑ": {"at 9° from the normal to the bc plane": 4.1, "along b": 4.4, "at 9° from c": "over 50"}, "hole_density_of_states_mass_mₑ": 6.8, "effective_density_of_valence_states_at_300_K_per_cm3": 4.4e+20, "valence_top_at": "zone-boundary point k = (0.5, 0.5, 0)", "distance_to_the_next_valence_band_eV": 0.19}, "ground_state": {"method": "r²SCAN+rVV10", "program": "dft", "energy_above_hull_meV_per_atom": 34, "magnetic_order": "none"}, "notes_on_the_results": {"notes": ["Holes, whose edge lies at the zone-boundary point k = (0.5, 0.5, 0): 4.06 mₑ at 9° from the normal to the bc plane, 4.36 along b and 65 at 9° from c, with a harmonic mean of 6.11. Their density-of-states mass, with all bands and valleys, is 6.76 mₑ. At the edge's own wavevector, the next band lies 0.36 eV lower. Among the states within 0.1 eV of the edge, that vertical distance falls to about 0.19 eV.", "HSE06 puts the conduction bottom at zone-boundary point k = (1, 0, −0.5), so the electrons' masses may differ from these."]}, "run_times": {"this_property": ["r²SCAN+rVV10 single point with band energies, 5 runs (10 atoms, 30 k-points): from 6 s (bands at 258 k-points) to 21 s (bands at 320 k-points) on 16 vCPUs, summing to 65 s.", "BoltzTraP2, band interpolation and Boltzmann transport (10 atoms, 4 bands, 540 irreducible k-points): 4 s on 4 vCPUs (AMD EPYC).", "Together these used 18 vCPU-minutes."]}}